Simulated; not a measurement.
{"fragment": "Al(CH3)3", "formula": "AlC3H9", "covered_by": "N(CH3)2*, 5 in the cell, or 4.5 a nm²", "face": "Mo(110)", "about": "Part of a network of reactions for the thermal atomic layer deposition of Mo on itself. The slab was cut from the crystal at rev-vdW-DF2's lattice (a = 3.149 Å), and is 6.7 Å thick, with its lowest 50% of atoms held. In rev-vdW-DF2's tests of this slab with Cl, CO and an adatom, a finer k-mesh than the energies' moved an energy of adsorption by up to 0.03 eV (1.5%), a wider cell (where the site was the same) by 0.02 eV (0.8%), and more held layers by 0.02 eV (0.9%), where the percentages are of those energies' mean size. ", "method": "Plane-wave PAW DFT in our DFT code. rev-vdW-DF2 made the structures and vibrations, from starts that learned potentials proposed, and r²SCAN+rVV10, optB88-vdW and RPBE are single points on those structures. optB88-vdW is close kin to rev-vdW-DF2, so their agreement shows little. RPBE has no dispersion, so it binds large fragments too weakly, to the slab and to each other. A star marks what is adsorbed. Energies are electronic, with no zero-point energy unless they say so. PET-MAD ran with D3 dispersion. The slab is Mo64, with its lowest 32 atoms held, in a cell of 1.12 nm² by 27.5 Å, with a dipole correction. Its k-mesh is 2×2 shifted for structures and 3×3 for energies, which are extrapolated from a Gaussian smearing of 0.2 eV. Each energy had a search for lower electronic states. rev-vdW-DF2's also tested for a magnet, and the other methods have spin only where it found one. In a bond or a structure the slab's atoms are marked (s) and the layer's (l), and z is from the slab's highest atom under the layer alone. Atoms count as bonded within 1.22 times the sum of their covalent radii plus 0.1 Å, and hollows of different stacking aren't told apart. Wavenumbers are with the slab held still, so by the reduced mass the stretch of a bond to one of its atoms is too low, by up to about half where that atom is much the lighter. The layer is held still too, so the stretch of a heavy atom's bond to one of its light atoms can be several times too low. The layer's copies are spectators, and whatever the equation names is added to them. Every structure has that same count, which stay whole on the slab but are arranged anew, and its energy is taken against the layer alone, as its own search arranged it, which needn't be the lowest way. What is added can squeeze the spectators into the rest of a small cell, which can cost more than on a wide face at this coverage. Only a metal atom that is added, bare or in a complex, may bond to spectators, and not if one of its ligands is their like. Any other bond to one counts as another species, and so as another step. Whether such a layer would form, or last at a process's temperature, isn't tested here.", "the_layer_alone_in_rev-vdW-DF2": {"copies_by_their_bonds": {"N to 2 Mo": 3, "H to 1 Mo; N to 2 Mo": 2}}, "known_errors": ["Against 9 binding energies of H, O and small molecules on Ru, Rh and Ir, derived from measurements, the mean absolute error was 0.33 eV (29% of the mean size) in rev-vdW-DF2, 0.49 (43%) in r²SCAN+rVV10, 0.33 (29%) in optB88-vdW and 0.29 (25%) in RPBE. In rev-vdW-DF2, all of them were too strong. RPBE's error is mostly that of NH₃ and two alkanes, which it binds too weakly or not at all. In rev-vdW-DF2, 7 differences between them of over 0.2 eV (0.61 on average) were 25% off, and 100% had the right sign. So rev-vdW-DF2 missed our pass mark (0.2 eV and 25%, with differences under 50% off and 85% right in sign). Trends between faces are barely tested. No measured case had a halogen, a precursor or a large ligand, or was on Mo or a compound.", "In all 26 whole reactions that were checked against tabulated enthalpies (of metal halides, carbonyls and RuO₄), all four methods put the way from the gaseous precursor to the film too far uphill, by a mean 1.6 to 1.9 eV a molecule (47% to 57% of the mean size). Their spread doesn't show this error, and how it's shared among the steps is unknown.", "That check is of clean faces. Among spectators only two values were checked, water's binding among O on Ru and CO's barrier to burning among O on Rh (with 0.44 of a layer, against the measured 0.5), and the mean absolute error was 0.18 eV (20% of the mean size) in rev-vdW-DF2, 0.33 (37%) in r²SCAN+rVV10, 0.18 (21%) in optB88-vdW and 0.27 (30%) in RPBE. These are too few for a pass.", "A lower arrangement may exist. A fragment that is no step's reactant has seldom had such a start.", "Of 161 random states and tops on covered faces, a search twice as long from another seed found one lower by over 0.1 eV for 29 (18%), by 1.12 eV at most, and only a higher one for 25. It found one for 1 of the 2 that had none.", "In 14 random cases with no spin in the narrower cells, VASP's r²SCAN+rVV10 gave the saddles' heights over their two ends within 0.008 eV of this program's on average (1.0% of their mean size), and 0.04 eV at worst."], "search": "The learned potential PET-MAD relaxed 56 starts, and then 32 changes to the lowest. The starts brought the free molecule down onto the layer or into a hole in it, or took its poses from the clean face, so a lower form may lie behind a barrier. Some were set aside, as it broke up (5 starts); a spectator broke up (1 start). Another learned potential relaxed the lowest again. DFT relaxed 5 of the proposed structures.", "reaction": "Al(CH3)3(g) → Al(CH3)3*", "its_energy_eV": {"covered": {"rev-vdW-DF2": -0.45, "r²SCAN+rVV10": -0.51, "optB88-vdW": -0.61, "RPBE": 0.24, "range": "0.85 eV, 188% of their mean size (0.16 eV without RPBE)", "signs": "differ, but only by RPBE's"}, "clean": {"rev-vdW-DF2": -1.86, "r²SCAN+rVV10": -2.17, "optB88-vdW": -1.77, "RPBE": -0.57}}, "rise_from_the_clean_face_eV": {"rev-vdW-DF2": 1.41, "r²SCAN+rVV10": 1.65, "optB88-vdW": 1.16, "RPBE": 0.81, "range": "0.84 eV, 67% of their mean size (0.49 eV without RPBE)", "signs": "agree"}, "entrance": {"about": "A rough estimate of what it costs to get through the layer. PET-MAD pressed the molecule through the layer onto the slab and lifted it off in several ways, and DFT relaxed only the highest point of the lowest one or two, with the height of its centre held and springs that keep its bonds from stretching far, which can raise it. A point whose layer then moved by over 0.8 Å is passed over, so the easiest way in may be lower. It lay 2.2 Å from the slab. That is no saddle, it includes any rearranging of the layer, and the factor has no entropy. The layer moved by up to 0.4 Å in that relaxation, so a point further in may lie higher.", "above_the_free_molecule_eV": {"rev-vdW-DF2": 0.73, "r²SCAN+rVV10": 0.51, "optB88-vdW": 0.63, "RPBE": 2.62, "range": "2.11 eV, 188% of their mean size (0.22 eV without RPBE)", "signs": "agree"}, "°C": [200, 300, 400], "log10_Boltzmann_factor": {"rev-vdW-DF2": [-7.8, -6.4, -5.5], "r²SCAN+rVV10": [-5.5, -4.5, -3.8], "optB88-vdW": [-6.8, -5.6, -4.7], "RPBE": [-27.9, -23.1, -19.6], "range": [22.4, 18.6, 15.8], "range_without_RPBE": [2.3, 1.9, 1.7]}}, "in_rev-vdW-DF2": {"bonded": "it lies clear of the slab", "bonded_on_the_clean_face": "Al to 3 Mo; C to 1 Mo (×3)", "bonds_to_the_slab_Å": "none, and the nearest contact is 4.31 Å", "own_bonds_Å": {"Al1–C2": 1.97, "Al1–C6": 1.97, "Al1–C10": 1.97}, "bader_charge_e": -0.01, "bader_charges_e": {"Al1": 2.25, "C2": -0.72, "C6": -0.72, "C10": -0.72}, "work_function_eV": {"the_layer_alone": 3.07, "with_it": 3.22}, "wavenumbers_cm-1": "26 34 44 52 72 80 95 106 151 169 174 186 506 549 560 573 626 633 692 730 733 1177 1180 1185 1395 1398 1402 1402 1405 1409 2914 2920 2921 2979 2981 2982 2995 3004 3005", "to_the_nearest_spectators_Å": ["H4–H(l) 2.30", "Al1–H(l) 2.44", "H13–H(l) 2.47"], "structure_Å": "Al1 0.00 0.00 5.35; C2 -0.60 -1.87 5.54; H3 -0.90 -2.06 6.58; H4 -1.47 -2.10 4.91; H5 0.20 -2.59 5.30; C6 1.79 0.51 5.99; H7 1.79 0.58 7.09; H8 2.12 1.49 5.61; H9 2.56 -0.24 5.73; C10 -1.30 1.37 4.78; H11 -2.28 1.23 5.26; H12 -0.96 2.40 5.01; H13 -1.47 1.33 3.69; H(l) -2.27 -3.67 3.44; H(l) 0.38 -0.65 3.03; H(l) -3.67 0.84 2.68"}, "notes": ["Al(CH3)3* is bound differently on the clean face (Al to 3 Mo; C to 1 Mo (×3)), so the two faces' values are of unlike states."], "doubts": ["Some of these results are doubtful; see the notes after them."], "notes_on_the_results": {"doubts": ["In rev-vdW-DF2 3 of 5 starts of Al(CH3)3* on the clean face didn't stay as they were. The lowest of those became Al(CH3)* + 2 CH3*, 1.31 eV below the given state, which may be short-lived."]}, "run_times": ["a search for a fragment's layers with the learned potential PET-MAD (136 atoms): 2,316 s on 16 vCPUs (AMD EPYC).", "anneals by molecular dynamics, and relaxations with a learned potential, and not DFT (109 atoms): 113 s on one shared H100.", "relaxations with a learned potential, and not DFT, 2 runs (109 to 122 atoms): 2 s each on one shared H100.", "rev-vdW-DF2 relaxation of a slab in our DFT code, 9 runs (109 to 122 atoms): 74 to 354 s each on 16 vCPUs (AMD EPYC, Intel Xeon).", "rev-vdW-DF2 single point on a slab in our DFT code, with a search for lower electronic states, 6 runs (109 to 122 atoms): 34 to 1,152 s each on 16 vCPUs (AMD EPYC, Intel Xeon).", "a search for a fragment's poses with the learned potential PET-MAD (77 atoms): 574 s on 16 vCPUs (AMD EPYC).", "a search for a fragment's poses among spectators with the learned potential PET-MAD (122 atoms): 1,854 s on 16 vCPUs (Intel Xeon).", "r²SCAN+rVV10 single point on a slab in our DFT code, with a search for lower electronic states, 4 runs (109 to 122 atoms): 133 to 282 s each on 16 vCPUs (AMD EPYC).", "optB88-vdW single point on a slab in our DFT code, with a search for lower electronic states, 4 runs (109 to 122 atoms): 53 to 139 s each on 16 vCPUs (AMD EPYC, Intel Xeon).", "RPBE single point on a slab in our DFT code, with a search for lower electronic states, 4 runs (109 to 122 atoms): 45 to 77 s each on 16 vCPUs (AMD EPYC).", "rev-vdW-DF2 force constants of an adsorbate by finite differences in our DFT code, 3 runs (122 atoms): 590 to 843 s each on 16 vCPUs (AMD EPYC, Intel Xeon).", "rev-vdW-DF2 relaxation with a molecule's height held in our DFT code, with the learned potential PET-MAD choosing the steps (122 atoms): 636 s on 16 vCPUs (Intel Xeon)."]}